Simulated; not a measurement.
{"formula": "BaSrZrO4", "space_group": "I4mm", "property": "spin–orbit splittings at the band edges", "method": {"name": "r²SCAN with spin–orbit coupling", "program": "dft", "known_error": "In our tests on 11 semiconductors with no atom heavier than tellurium, r²SCAN's split-off energies were typically 5% under the measured ones (in Carrier and Wei, arXiv:cond-mat/0403409), while its gaps are usually too narrow, and its spin splittings have had only one test against measurement (Sakano et al., arXiv:1205.3005)."}, "notes": ["The bands, and so the gap, were made self-consistent with spin–orbit coupling, with no atom moved.", "Coordinates of k are in the reciprocal axes of the conventional cell.", "The remaining notes are on the crystal's structure and ground state.", "The gap in r²SCAN is typically 20 to 30% too narrow, by our tests."], "structure": {"cell": {"a": 4.159, "c": 13.121}, "sites": [["Ba", "2a", 0, 0, 0], ["Sr", "2a", 0, 0, 0.2942], ["Zr", "2a", 0, 0, 0.6505], ["O", "2a", 0, 0, 0.4868], ["O", "2a", 0, 0, 0.8095], ["O", "4b", 0, 0.5, 0.1544]], "relaxed_in": "r²SCAN", "starting_structure": "a calculated one from the Alexandria database"}, "values": {"r²SCAN_gap_without_the_coupling_eV": 3.74, "r²SCAN_gap_with_the_coupling_eV": 3.73, "valence_top_at": "zone-boundary point k = (0.5, 0.5, 0)", "conduction_bottom_at": "Γ", "valence_spin_splitting_meV": 0, "valence_spin_splitting_coefficient_α_eV_Å": 0.05, "conduction_spin_splitting_meV": 0, "conduction_spin_splitting_coefficient_α_eV_Å": "under 0.05"}, "ground_state": {"method": "r²SCAN", "program": "dft", "energy_above_hull_meV_per_atom": 48, "magnetic_order": "none"}, "notes_on_the_results": {"notes": ["Without the coupling, neither edge is a threefold level that lies clear of the other bands, so no split-off energy is given.", "Spins at the valence edge: the band's two branches lie within 1 meV of each other. Near the zone-boundary point k = (0.5, 0.5, 0) they part by 2αk, with a linear coefficient α of 0.05 eV Å along [1 1 0] and next to nothing across it. The spins keep mostly to one axis, along [1 −1 0]. Their component along it makes up 99% of their squared length, with each direction of k weighted by its splitting squared. The points that are equivalent to it, or nearly, have other axes, and over them all the share is 50%. Rashba's pattern makes up 59% of the spins' squared length, with the same weights.", "Spins at the conduction edge: the band's two branches lie within 1 meV of each other. Near Γ they have no splitting that is linear in k, or one with a coefficient under 0.05 eV Å."]}, "run_times": {"this_property": ["r²SCAN+SOC single point with band energies (7 atoms, 100 k-points, with a search for the band edges over many further k-points): 15 s on 16 vCPUs (AMD EPYC)."]}}